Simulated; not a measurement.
{"formula": "SrCaMnTiO6", "space_group": "P4mm", "property": "altermagnetism and spin splitting", "method": {"name": "r²SCAN+U (U = 1.7 eV on Mn and 1.4 eV on Ti)", "program": "dft", "known_error": "Its classing of a given order agreed with a second analysis for all 137 antiferromagnets in our tests, so it is as sure as the calculated order and structure."}, "notes": ["In the calculated order, spins are opposed in all of the Mn–Mn pairs at 3.83 Å and in none at 5.41 Å. The real crystal's pattern can be another.", "The remaining notes are on the crystal's structure and ground state.", "In our tests on oxides, the gap in r²SCAN with a U missed measured ones by 0.5 eV on average, and was about as often too wide as too narrow.", "r²SCAN+U can choose the wrong magnetic order, or give one to a crystal that really has none."], "caution": "The crystal's structure or ground state is in some doubt; see the notes after the results.", "structure": {"cell": {"a": 3.828, "c": 7.648}, "sites": [["Sr", "1a", 0, 0, 0], ["Ca", "1a", 0, 0, 0.4844], ["Mn", "1b", 0.5, 0.5, 0.2483], ["Ti", "1b", 0.5, 0.5, 0.7403], ["O", "1b", 0.5, 0.5, 0.0047], ["O", "1b", 0.5, 0.5, 0.4922], ["O", "2c", 0.5, 0, 0.2566], ["O", "2c", 0.5, 0, 0.7441]], "relaxed_in": "r²SCAN+U (U = 1.7 eV on Mn and 1.4 eV on Ti)", "starting_structure": "a calculated one from the Materials Project"}, "values": {"is_altermagnet": false, "largest_spin_moment_within_a_sphere_μB": 2.5}, "ground_state": {"method": "r²SCAN+U", "program": "dft", "energy_above_hull_meV_per_atom": 42, "magnetic_order": "antiferromagnetic"}, "notes_on_the_results": {"notes": ["It isn't an altermagnet, since a translation takes one spin's atoms to the other's, which makes the two spins' bands the same at every k-point. None of the orders that were searched is one.", "The remaining notes are on the crystal's structure and ground state.", "Another structure of this formula, one from the Materials Project in space group P2_1, lies 31 meV per atom below the crystal."]}}